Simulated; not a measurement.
{"formula": "Ta4Nb5Rh2", "space_group": "C2/m", "property": "relaxed structure and formation energy", "method": {"name": "r²SCAN", "program": "dft", "known_error": "On alloys and other crystals with few anions or none in our tests, it missed measured formation enthalpies by 0.05 eV per atom and volumes by 1.5% on average. Its competing phases and elements may have used any of our builds. Put on one zero, their energies agreed within 0.13 meV per atom in nine of ten, but about one magnetic run in fifty ended in another state."}, "notes": ["A learned potential took the relaxation's first steps, and DFT finished it. No distortion of lower symmetry was looked for, except any that an order of spins or orbitals brings, so the crystal may be unstable against one.", "The values with spin–orbit coupling rest on a further run, with no atom moved. All the others leave it out.", "The hull is built from a list of measured and predicted phases of these elements, in the same method. Most of those were relaxed by a learned potential and then loosely by DFT, which in a few left the potential's cell as it was.", "In our tests the cohesive energies of 22 transition metals missed by 0.4 eV per atom on average, and a compound carries its elements' errors in proportion.", "The states at the Fermi level are averaged over about 0.1 eV.", "A label such as Ta1 counts that element's sites, in the structure's order.", "The formation energy is relative to bcc Ta, bcc Nb and fcc Rh.", "Our list of phases has no other structure of this formula, so none was compared."], "values": {"formation_energy_eV_per_atom": -0.23, "energy_above_hull_meV_per_atom": 32, "cohesive_energy_eV_per_atom": 7.04, "band_gap_eV": 0.0, "states_at_fermi_level_per_eV_per_atom": 0.59, "unenhanced_sommerfeld_coefficient_mJ_per_K2_per_mol_of_atoms": 1.39, "density_g_per_cm3": 12.25, "volume_Å3_per_atom": 17.18, "magnetic_order": "none", "formation_energy_with_spin_orbit_eV_per_atom": -0.233, "band_gap_with_spin_orbit_eV": 0.0, "states_at_fermi_level_with_spin_orbit_per_eV_per_atom": 0.6, "dimensions_of_bonding": 3, "is_polar": false, "nearest_neighbours_Å": {"Ta–Rh": 2.76, "Nb–Nb": 2.78, "Ta–Nb": 2.81}, "neighbours": {"Ta1": "7 Nb (4 at 2.81 to 2.84 and 3 at 3.23 to 3.28 Å), 6 Ta (2 at 2.83, 2 at 2.84 and 2 at 3.30 Å) and 1 Rh at 3.21 Å", "Ta2": "4 Rh (2 at 2.76 and 2 at 2.78 Å), 5 Ta (2 at 2.84, 1 at 3.14 and 2 at 3.30 Å) and 5 Nb at 2.85 to 3.25 Å", "Nb1": "6 Nb (4 at 2.78 and 2 at 3.30 Å), 6 Ta (4 at 2.85 and 2 at 3.23 Å) and 2 Rh at 3.23 Å", "Nb2": "7 Nb (4 at 2.78 to 2.87 and 3 at 3.24 to 3.30 Å), 4 Ta (2 at 2.81, 1 at 3.21 and 1 at 3.28 Å) and 3 Rh (2 at 2.83 and 1 at 3.25 Å)", "Nb3": "7 Nb (4 at 2.78 to 2.87 and 3 at 3.24 to 3.30 Å), 2 Rh at 2.83 Å and 5 Ta (2 at 2.84 and 3 at 3.18 to 3.25 Å)", "Rh": "5 Ta (2 at 2.76, 2 at 2.78 and 1 at 3.21 Å), 6 Nb (4 at 2.83, 1 at 3.23 and 1 at 3.25 Å) and 1 Rh at 3.14 Å"}, "lowest_mixture_of_other_formulas": [{"formula": "Ta2NbRh", "space_group": "Ama2", "share_of_atoms": 0.509, "formation_energy_eV_per_atom": -0.349, "structure_is_from": "OQMD"}, {"formula": "Ta4Nb4Rh", "space_group": "I4/mmm", "share_of_atoms": 0.245, "formation_energy_eV_per_atom": -0.186, "structure_is_from": "Alexandria"}, {"formula": "Nb8Rh", "space_group": "I4/mmm", "share_of_atoms": 0.245, "formation_energy_eV_per_atom": -0.157, "structure_is_from": "OQMD"}], "energy_above_that_mixture_meV_per_atom": 32}, "structure": {"cell": {"a": 16.416, "b": 3.304, "c": 7.214, "beta": 104.95}, "sites": [["Ta", "4i", 0.182, 0, 0.9052], ["Ta", "4i", 0.4554, 0, 0.2799], ["Nb", "2a", 0, 0, 0], ["Nb", "4i", 0.2731, 0, 0.367], ["Nb", "4i", 0.3669, 0, 0.8214], ["Rh", "4i", 0.0888, 0, 0.4557]], "relaxed_in": "r²SCAN", "before_relaxation": {"source": "a calculated one from the Alexandria database", "space_group": "C2/m", "cell": {"a": 16.53, "b": 3.325, "c": 7.252, "beta": 105.1}, "sites": [["Ta", "4i", 0.1821, 0, 0.9055], ["Ta", "4i", 0.4554, 0, 0.2794], ["Nb", "2a", 0, 0, 0], ["Nb", "4i", 0.273, 0, 0.366], ["Nb", "4i", 0.3665, 0, 0.8214], ["Rh", "4i", 0.0893, 0, 0.4558]]}}, "notes_on_the_results": {"notes": ["No lower state came from starting with parallel or opposed spins."]}, "run_times": {"relaxation_and_ground_state": ["The learned potential PET-MAD, first guess at the structure, which DFT may not use (11 atoms): 11 s on 4 vCPUs (Intel Xeon).", "r²SCAN single point, 2 runs (11 atoms): 13 s (192 k-points, light settings) and 20 s (60 k-points, spin-polarised) on 4 vCPUs (AMD EPYC).", "r²SCAN single point, 9 runs (11 atoms): from 10 s to 17 s (both of those: 192 k-points, spin-polarised, light settings) on 16 vCPUs (AMD EPYC), summing to 1.9 min.", "r²SCAN relaxation, 2 runs (11 atoms, 6 steps): 16 s (225 k-points) and 28 s (525 k-points) on 16 vCPUs (AMD EPYC).", "r²SCAN single point with band energies (11 atoms, 240 k-points, bands at 386 k-points): 14 s on 16 vCPUs (AMD EPYC).", "r²SCAN single point with density of states (11 atoms, 108 k-points, 864-point k-mesh for the density of states): 10 s on 16 vCPUs (AMD EPYC).", "r²SCAN+SOC single point with density of states (11 atoms, 108 k-points, 864-point k-mesh for the density of states): 44 s on 16 vCPUs (AMD EPYC).", "Together these used 63 vCPU-minutes."]}}